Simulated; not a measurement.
{"formula": "Sr5CaAl2O8F2", "space_group": "Fmm2", "property": "point defect", "of": {"defect": "Cl on O's site", "site": ["O", "16e", 0.1418, 0.1473, 0.8327]}, "method": {"name": "r²SCAN supercell at one k-point, searched from several starting structures in PBEsol, corrected for its size, and set against HSE06's band edges", "program": "VASP 6.6.1, with our DFT code for the band edges and the permittivity, and pydefect 0.10.1 for the correction"}, "notes": ["Charges from +1 to −1 were calculated, in a supercell of 72 atoms whose images lie 9.5 Å apart. There, at one mean-value k-point, away from Γ, VASP relaxed twelve defect structures with PBEsol, and then, with r²SCAN, the best at each charge that the defect held. A relaxation stops, often at its first step in the second functional, once it is predicted to gain under 4 meV more in the first or 8 meV in the second, and that gain is counted. One that runs out of steps may have up to 50 meV left. The size correction (after Kumagai and Oba) uses a static permittivity of 16.1 to 17.1 by axis. Of three sites it is on the one that is lowest at a charge of +1, by 0.01 and 0.37 eV in PBEsol. Its other charges were started only there, and on another site its levels may differ.", "The remaining notes are on the crystal's structure and ground state.", "The gap in r²SCAN is typically 20 to 30% too narrow, by our tests."], "caution": "Some of these results are doubtful; see the notes after them.", "structure": {"cell": {"a": 9.514, "b": 11.077, "c": 9.41}, "sites": [["Sr", "4a", 0, 0, 0], ["Sr", "8b", 0.25, 0.25, 0.0903], ["Sr", "8d", 0.1678, 0, 0.3359], ["Ca", "4a", 0, 0, 0.6623], ["Al", "8c", 0, 0.2497, 0.3366], ["O", "8c", 0, 0.1471, 0.4831], ["O", "8c", 0, 0.1466, 0.1934], ["O", "16e", 0.1418, 0.1473, 0.8327], ["F", "8d", 0.2441, 0, 0.5872]], "relaxed_in": "r²SCAN", "starting_structure": "a calculated one from the Materials Project"}, "values": {"host_band_gap_eV": 5.99, "stable_charges": null, "transition_levels": [{"charges": "+1/0", "above_valence_band_eV": null, "below_conduction_band_eV": null}], "formation_energy_with_fermi_level_at_valence_band_top_eV": {"+1": -1.24, "0": null}, "formation_energy_with_fermi_level_in_mid_gap_eV": 1.76, "growth_for_these_energies": {"favours_the_defect": "most", "chemical_potentials_from_elements_at_0_K_eV": {"Cl": -4.54, "O": -5.53}, "in_equilibrium_with": ["the phases into which the crystal would decompose, in its place", "solid SrF₂ from the Materials Project", "solid Sr₂Al₃O₆F (structure by analogy)", "solid Sr₃AlO₄F from the Materials Project", "solid Sr₆Al₇O₁₆ (structure by analogy)", "solid Sr₆Al₇O₁₆Cl from the Materials Project"]}}, "ground_state": {"method": "r²SCAN", "program": "our DFT code", "energy_above_hull_meV_per_atom": 9, "magnetic_order": "none"}, "notes_on_the_results": {"notes": ["Aligned by the mean electrostatic potential, HSE06's valence-band top lies 0.77 eV below r²SCAN's, and its conduction-band bottom 0.08 eV above r²SCAN's, whose gap is 5.14 eV with the supercell's settings. Unless it is said below, a deep level stays put while those edges move, so its depth changes by that edge's shift.", "The level (+1/0) isn't settled: at a charge of 0, the search for a trapped electron found only one that has at most a quarter of its orbital on any one atom, and whose depth this method can't give. Such a carrier can still be a small polaron that one atom shares with its neighbours. By r²SCAN or r²SCAN+rVV10, with the self-interaction taken out, most that we examined had over two thirds of their orbital on seven atoms. Whatever that state's energy, the charges +1 and −1 cross 5.66 eV above the valence-band top and 0.34 eV below the conduction-band bottom, so the donor level is at least that deep.", "At a charge of +1, it has 1 Al at 2.73 Å, 5 Sr at 2.75 to 3.23 Å, 4 O at 2.87 to 3.10 Å, 1 Ca at 3.10 Å and 2 F at 3.15 to 3.22 Å, where O had 1 Al at 1.77 Å, 4 Sr at 2.44 to 2.87 Å, 1 Ca at 2.66 Å, 4 O at 2.70 to 3.07 Å and 2 F at 2.99 to 3.09 Å, and lies 0.5 Å off the site, and one Al atom has moved 1.0 Å away from the defect's site. At a charge of −1, it has 1 Al at 2.40 Å, 4 Sr at 2.67 to 2.91 Å, 2 O at 2.88 to 2.91 Å and 1 Ca at 2.92 Å, where O had 1 Al at 1.77 Å, 4 Sr at 2.44 to 2.87 Å, 1 Ca at 2.66 Å and 2 O at 2.70 to 3.07 Å, and one O atom has moved 0.9 Å off its site.", "These energies put the crystal 9 meV per atom above its competing phases of other formulas, which is within the functional's error, so it is taken as level with them, which narrows the chemical potentials' range or fixes them.", "These further numbers aren't settled. A state at a charge of 0 isn't counted, since a carrier might trap itself more deeply. If it is counted, then by r²SCAN's own states, at +1, 0 and −1, the metastable (+1/0) lies 0.30 eV below the conduction-band bottom. At a charge of 0 the search for a trapped electron found one that is bound by 0.87 eV, but only 24% of it lies on its leading atom. The distortion that traps the electron costs 1.84 eV, so that its light would peak at 3.28 eV.", "Whether a charge more negative than 0 is stable isn't known, since that turns on an energy that this method can't give.", "These numbers aren't settled, and are only for information. The charges that came out stable are +1 and −1. With the Fermi level at the valence-band top, the formation energy came out at 4.74 eV or less at a charge of 0 and 10.07 eV at −1. A bound isn't a run's energy, but that of the next charge with a weakly bound carrier added. Counted from the valence-band top, the runs put the level (+1/−1) at 5.66 eV.", "Cl₂, F₂ and O₂ are taken as no richer than at 1000 K and 1 bar, and all else is at 0 K. With the Fermi level less than 1.24 eV above the valence-band top its energy is below zero, so it would form until it had pushed the Fermi level back. The supercell's shape and volume were held, and the strain around this Cl reaches its images, so the formation energies may be too high or too low.", "Only the nearest neighbours are listed, so longer bonds may be left out. HSE06 often makes so wide a gap too narrow, by a few tenths of an eV or, in the widest, by over 2 eV, so levels may lie further from one edge or both than is given, and one just inside the true gap may be missed. The edges' error also passes into the formation energies of charged states, and of those with a shallow or localised carrier."], "on_the_method": {"known_error": "Twenty donors' levels were 0.15 eV from measured ones on average, but the seven deeper than 0.1 eV were 0.4 off and the worst 1.4; formation energies were 0.5 eV off for Schottky and Frenkel pairs, nearly all in halides, and a like calculation of neutral oxygen vacancies was 0.8 eV off."}}, "run_times": {"this_property": ["Our DFT code, r²SCAN single point (18 atoms, 36 k-points): 14 s on 4 vCPUs (Intel Xeon).", "Our DFT code, HSE06 single point with band energies (18 atoms, 3×3×3 k-mesh, bands at 2 k-points): 69 s on 16 vCPUs (Intel Xeon).", "Our DFT code, r²SCAN single point with band energies (18 atoms, 75 k-points, bands at 4 k-points): 16 s on 4 vCPUs (Intel Xeon).", "Our DFT code, r²SCAN DFPT Γ-point phonons, permittivity and Born charges with their ground state (18 atoms, 36 k-points, further k-points of its own for the field's response): 35 s on 16 vCPUs (AMD EPYC).", "pydefect, finite-size charge corrections, 17 runs: 2 to 5 s each on 4 vCPUs, summing to 50 s.", "Its runs, timed or not, include those on the perfect crystal, and any on an element, but not those behind its hull of competing phases."]}}